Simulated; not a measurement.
{"material": "amorphous SiO₂/largely crystalline HfO₂ with an oxide layer of 50% Mo and 50% Tm", "family": "dipole layers between amorphous silica and largely crystalline hafnia", "design": {"dopant": "Mo", "codopant": "Tm", "share": 50}, "added_cations_1e14_per_cm2": {"Mo": 3.63, "Tm": 3.63}, "method": "Learned potentials made this structure. NEP89 quenched the two films, and PET-MAD relaxed them, and then, with every mass set to 25 u, melted the middle of the stack at 5000 K, held it at 3200 K for 4.5 ps, cooled it to 1400 K in 9 ps and then to 100 K, and relaxed it. r²SCAN in our DFT code at 500 eV (PAW, Γ point, dipole correction) then relaxed it for up to 12 steps, towards 0.12 eV/Å. Atoms tagged 0 stayed where the potentials put them, and those tagged 2 moved as one body. The undoped stacks' and crystalline oxides' values were calculated beforehand in our DFT code, with the same PAW files. A threshold shift is the vacuum step of a blank, which is the same stack with a layer of HfO₂, less this stack's. The learned potential is poor for open 4f shells, so it melted Lu in place of Tm, and only the DFT relaxation tells the two apart. There Tm is trivalent, with its 4f electrons held in the core, so their levels are left out of the gap.", "check_against_measurements": "This method missed its check: for six elements, differences between mean shifts were 0.32 V off, where 0.25 was allowed and predicting no change gives 0.44. That supports a large change's direction, and not its size. The other quantities are unchecked. No measured shift was compared for Mo. No measured shift was compared for Tm.", "limits": "There is no silicon channel, gate metal or fixed charge, and the layer was put at the interface by hand. The potentials have no explicit long-range electrostatics. PET-MAD's energies favour large dipoles more than r²SCAN's do, so it probably exaggerates differences between layers. The slab's free faces can set its gap. The melt's height is fixed by an assumed volume for each oxide, which the added thickness mostly repeats.", "note": "This is one small glass. Its step scatters from glass to glass by 0.6 to 1.2 V, depending on the layer, so only the mean of many is a prediction. A state's shares are as our DFT code divides it among the atoms, and another division would give other shares.", "caution": "Some of these results are doubtful; see the notes after them.", "zero_of_the_shifts": "The blank only adds HfO₂ to HfO₂, which should shift nothing, yet its vacuum step lies 0.26 ± 0.05 V from that of the stack with no layer, for an unknown cause. So the zero of these shifts is unsure by about that much, and those from the blank were mostly more negative than the measured ones. This layer's mean shift is negative from the blank and positive from the stack with no layer, so the calculation doesn't show which way it moves a threshold.", "threshold_shift_of_all_cells_V": {"mean": -0.023, "standard_error": 0.073, "cells": 126, "mean_from_the_stack_with_no_layer": 0.239}, "r2SCAN": {"vacuum_step_hafnia_less_silica_eV": -2.469, "slab_gap_eV": 2.239, "highest_filled_state_shares": {"O": 0.95, "Si": 0.04, "Hf": 0.0, "Mo": 0.01, "Tm": 0.01}, "lowest_empty_state_shares": {"O": 0.38, "Si": 0.0, "Hf": 0.05, "Mo": 0.57, "Tm": 0.0}, "threshold_shift_V": 0.789, "largest_force_left_eV_per_angstrom": 0.079, "dopants": {"Mo": {"effective_coordination_number": 4.0, "oxygen_bond_angstrom": 1.787, "share_of_its_oxygens_on_Si": 0.0, "share_of_its_oxygens_on_Hf": 0.53}, "Tm": {"effective_coordination_number": 4.79, "oxygen_bond_angstrom": 2.165, "share_of_its_oxygens_on_Si": 0.37, "share_of_its_oxygens_on_Hf": 0.21}}, "Si_O_Si_bridges": 43, "oxygens_on_one_Si": 9, "O_O_bonds": 0}, "structure_from_the_learned_potentials": {"cell_angstrom": [10.5, 10.5, 30.0], "elements": "O O Si O O Si O Si Si O O O Si O O O O O O O O O O Si O O O O O Si Si O Si Si O O O O Si O O O O Si Si O Si Si Si O O Si Si O Si O O O Si O O O Si O Si O O Si O O O Si O O Hf O O O Hf O Hf O O O O O O Hf O O Hf O O O O O Hf O Hf O Hf O Hf O Hf Hf O Hf Hf Hf O Hf O O Hf O O Hf O Hf O Hf O O O O O O O O Hf Hf O Hf O O O O Hf O Hf O O O Mo Mo O Mo Mo O O O O Tm O O O Tm O O O O O O O O Tm O Tm O", "tags": "10111001000001111011110001100110010111100010001010000010110100100001101012122121121112211211112112221122221222212121212211221221111211122221121211111111111111111111111111", "positions_angstrom": [[6.643, 7.508, 11.302], [4.267, 9.809, 8.745], [3.262, 1.684, 11.62], [0.078, 2.908, 13.491], [2.072, 1.358, 12.712], [1.011, 0.326, 6.698], [6.202, 9.382, 6.825], [8.377, 0.203, 11.949], [4.406, 6.244, 7.166], [1.91, 1.123, 5.596], [3.037, 5.492, 7.557], [6.726, 3.792, 5.137], [10.164, 8.204, 6.585], [1.219, 6.736, 9.784], [9.93, 0.595, 12.309], [1.598, 7.457, 12.406], [8.66, 3.917, 11.153], [7.624, 4.59, 7.555], [2.456, 8.893, 10.339], [7.56, 10.2, 13.21], [0.677, 2.443, 10.932], [2.862, 1.006, 10.19], [8.337, 10.475, 7.815], [10.288, 6.881, 9.126], [7.386, 8.302, 8.864], [1.773, 4.024, 9.235], [8.454, 9.501, 10.865], [5.408, 3.419, 7.419], [9.9, 5.67, 8.12], [2.177, 7.378, 10.887], [6.341, 6.633, 12.685], [10.489, 1.35, 7.403], [3.357, 1.663, 6.123], [1.436, 3.852, 10.765], [8.288, 2.269, 6.483], [0.796, 4.983, 11.625], [3.124, 3.541, 11.419], [2.959, 5.294, 13.38], [7.864, 8.076, 10.391], [9.252, 4.658, 5.633], [2.946, 2.609, 7.404], [0.332, 9.541, 5.972], [4.698, 1.317, 12.106], [2.288, 4.052, 7.732], [7.985, 3.82, 6.165], [8.599, 2.178, 9.119], [7.831, 2.825, 10.391], [4.647, 9.438, 7.204], [2.792, 10.129, 9.316], [0.233, 6.815, 5.95], [1.908, 10.267, 7.922], [6.268, 4.406, 8.408], [8.918, 1.454, 7.721], [4.84, 5.424, 5.801], [1.831, 6.472, 13.703], [10.433, 8.205, 8.199], [3.409, 6.287, 10.956], [6.482, 3.611, 9.795], [7.622, 9.087, 7.478], [9.141, 7.027, 10.297], [4.16, 0.255, 6.351], [5.475, 5.844, 8.375], [0.494, 1.785, 12.413], [4.175, 7.852, 6.957], [10.364, 5.351, 6.588], [8.543, 8.26, 6.425], [1.026, 4.237, 6.731], [3.811, 5.112, 12.013], [5.391, 5.28, 12.26], [4.233, 2.712, 5.207], [7.56, 1.524, 11.366], [5.255, 3.833, 5.822], [2.813, 8.012, 20.387], [6.696, 0.829, 24.803], [6.975, 2.821, 20.732], [6.699, 4.328, 24.813], [1.445, 0.827, 24.803], [9.999, 0.442, 17.541], [2.74, 9.569, 24.434], [0.38, 7.746, 21.255], [6.961, 6.117, 20.721], [9.466, 2.577, 23.044], [5.827, 0.808, 21.108], [0.288, 0.806, 21.104], [4.532, 2.187, 14.704], [9.138, 7.829, 24.855], [6.744, 6.075, 22.851], [4.229, 4.323, 19.671], [5.593, 5.901, 19.067], [6.741, 9.579, 22.846], [1.647, 6.028, 20.714], [8.042, 3.762, 14.141], [3.055, 2.719, 19.251], [5.508, 7.714, 21.095], [6.745, 2.585, 22.849], [2.914, 4.39, 21.166], [4.308, 8.119, 15.32], [1.493, 6.073, 22.851], [2.743, 2.573, 24.437], [6.697, 7.83, 24.804], [6.631, 9.415, 20.744], [8.025, 4.45, 20.531], [7.992, 9.575, 24.43], [4.213, 9.571, 23.044], [0.079, 0.827, 23.33], [7.993, 2.575, 24.434], [2.538, 7.403, 14.821], [7.993, 6.076, 24.436], [2.742, 6.071, 24.439], [0.078, 7.826, 23.33], [3.886, 7.823, 24.861], [4.306, 0.996, 19.478], [3.891, 4.321, 24.863], [8.378, 9.832, 19.772], [5.327, 7.823, 23.333], [8.057, 7.796, 21.325], [4.215, 6.073, 23.05], [1.535, 9.6, 17.404], [1.444, 7.823, 24.806], [0.082, 4.326, 23.334], [0.392, 2.319, 19.141], [9.385, 8.052, 19.897], [9.137, 0.823, 24.855], [9.464, 9.577, 23.038], [3.02, 5.883, 19.105], [3.885, 0.818, 24.857], [1.495, 2.583, 22.85], [0.34, 9.468, 19.282], [0.453, 4.374, 21.141], [2.992, 0.892, 21.109], [4.225, 7.645, 18.886], [5.332, 4.325, 23.337], [5.38, 7.424, 16.891], [1.666, 2.684, 20.762], [9.078, 5.799, 16.638], [4.218, 2.576, 23.05], [1.491, 9.574, 22.847], [9.141, 4.324, 24.857], [5.327, 0.823, 23.331], [1.371, 5.258, 16.797], [1.823, 9.723, 20.749], [1.448, 4.326, 24.812], [6.773, 4.096, 16.705], [9.465, 6.076, 23.047], [9.807, 0.905, 19.204], [7.848, 3.05, 15.697], [7.767, 6.235, 13.246], [0.12, 6.362, 17.228], [3.54, 1.357, 15.877], [7.987, 6.931, 18.959], [4.463, 1.18, 17.357], [0.514, 5.696, 14.281], [5.578, 4.407, 21.242], [6.932, 6.103, 17.323], [8.301, 1.819, 19.499], [5.186, 9.526, 19.26], [2.399, 2.698, 16.147], [5.842, 0.666, 13.734], [9.524, 2.984, 16.342], [0.238, 8.075, 16.765], [4.516, 10.068, 15.021], [5.404, 7.449, 13.789], [0.213, 6.456, 19.051], [2.566, 10.458, 18.88], [3.046, 8.301, 17.366], [2.083, 0.13, 15.846], [9.38, 4.986, 12.703], [7.097, 1.494, 15.444], [0.746, 3.695, 15.294], [5.573, 2.713, 19.326]]}, "structure_after_r2SCAN": {"cell_angstrom": [10.5, 10.5, 30.0], "elements": "O O Si O O Si O Si Si O O O Si O O O O O O O O O O Si O O O O O Si Si O Si Si O O O O Si O O O O Si Si O Si Si Si O O Si Si O Si O O O Si O O O Si O Si O O Si O O O Si O O Hf O O O Hf O Hf O O O O O O Hf O O Hf O O O O O Hf O Hf O Hf O Hf O Hf Hf O Hf Hf Hf O Hf O O Hf O O Hf O Hf O Hf O O O O O O O O Hf Hf O Hf O O O O Hf O Hf O O O Mo Mo O Mo Mo O O O O Tm O O O Tm O O O O O O O O Tm O Tm O", "tags": "10111001000001111011110001100110010111100010001010000010110100100001101012122121121112211211112112221122221222212121212211221221111211122221121211111111111111111111111111", "positions_angstrom": [[6.672, 7.592, 11.291], [4.267, 9.809, 8.745], [3.338, 1.768, 11.538], [0.209, 2.937, 13.522], [2.206, 1.418, 12.68], [1.011, 0.326, 6.698], [6.202, 9.382, 6.825], [8.521, 0.211, 11.96], [4.406, 6.244, 7.166], [1.91, 1.123, 5.596], [3.037, 5.492, 7.557], [6.726, 3.792, 5.137], [10.164, 8.204, 6.585], [1.233, 6.757, 9.765], [10.073, 0.606, 12.299], [1.597, 7.548, 12.36], [8.693, 3.966, 11.134], [7.624, 4.59, 7.555], [2.439, 8.96, 10.327], [7.72, 10.234, 13.242], [0.733, 2.497, 10.959], [2.888, 1.071, 10.136], [8.337, 10.475, 7.815], [10.288, 6.881, 9.126], [7.386, 8.302, 8.864], [1.78, 4.046, 9.234], [8.529, 9.543, 10.839], [5.408, 3.419, 7.419], [9.9, 5.67, 8.12], [2.184, 7.442, 10.848], [6.351, 6.741, 12.671], [10.489, 1.35, 7.403], [3.357, 1.663, 6.123], [1.474, 3.909, 10.766], [8.288, 2.269, 6.483], [0.841, 5.045, 11.621], [3.163, 3.639, 11.404], [2.983, 5.409, 13.366], [7.899, 8.124, 10.379], [9.252, 4.658, 5.633], [2.946, 2.609, 7.404], [0.332, 9.541, 5.972], [4.806, 1.46, 11.943], [2.288, 4.052, 7.732], [7.985, 3.82, 6.165], [8.599, 2.178, 9.119], [7.866, 2.852, 10.393], [4.647, 9.438, 7.204], [2.8, 10.172, 9.297], [0.233, 6.815, 5.95], [1.908, 10.267, 7.922], [6.268, 4.406, 8.408], [8.918, 1.454, 7.721], [4.84, 5.424, 5.801], [1.902, 6.634, 13.678], [10.433, 8.205, 8.199], [3.436, 6.377, 10.94], [6.503, 3.613, 9.802], [7.622, 9.087, 7.478], [9.156, 7.04, 10.316], [4.16, 0.255, 6.351], [5.475, 5.844, 8.375], [0.612, 1.824, 12.435], [4.175, 7.852, 6.957], [10.364, 5.351, 6.588], [8.543, 8.26, 6.425], [1.026, 4.237, 6.731], [3.837, 5.208, 12.0], [5.417, 5.377, 12.262], [4.233, 2.712, 5.207], [7.658, 1.567, 11.45], [5.255, 3.833, 5.822], [3.018, 8.372, 20.201], [6.912, 1.194, 24.591], [7.173, 3.182, 20.513], [6.915, 4.693, 24.601], [1.66, 1.191, 24.592], [10.203, 0.767, 17.359], [2.956, 9.934, 24.223], [0.58, 8.11, 21.048], [7.16, 6.475, 20.497], [9.682, 2.941, 22.832], [6.038, 1.169, 20.903], [0.47, 1.163, 20.898], [4.762, 2.494, 14.514], [9.353, 8.193, 24.644], [6.96, 6.44, 22.64], [4.43, 4.68, 19.451], [5.8, 6.24, 18.845], [6.956, 9.943, 22.634], [1.85, 6.4, 20.502], [8.158, 3.858, 14.032], [3.256, 3.073, 19.035], [5.72, 8.071, 20.892], [6.961, 2.95, 22.638], [3.115, 4.742, 20.944], [4.382, 8.442, 15.191], [1.708, 6.437, 22.64], [2.958, 2.937, 24.225], [6.912, 8.194, 24.593], [6.832, 9.783, 20.528], [8.218, 4.813, 20.303], [8.208, 9.94, 24.218], [4.428, 9.936, 22.832], [0.294, 1.191, 23.118], [8.209, 2.939, 24.222], [2.642, 7.605, 14.734], [8.209, 6.44, 24.225], [2.957, 6.435, 24.227], [0.294, 8.19, 23.119], [4.102, 8.187, 24.65], [4.493, 1.347, 19.254], [4.106, 4.686, 24.652], [8.576, 10.188, 19.574], [5.542, 8.188, 23.122], [8.27, 8.144, 21.122], [4.431, 6.438, 22.839], [1.673, 9.937, 17.195], [1.66, 8.187, 24.595], [0.297, 4.691, 23.122], [0.607, 2.663, 18.923], [9.573, 8.404, 19.683], [9.353, 1.188, 24.643], [9.68, 9.941, 22.826], [3.227, 6.259, 18.914], [4.101, 1.182, 24.645], [1.711, 2.947, 22.638], [0.532, 9.811, 19.092], [0.657, 4.735, 20.938], [3.192, 1.251, 20.898], [4.434, 7.998, 18.663], [5.548, 4.69, 23.126], [5.532, 7.796, 16.732], [1.867, 3.049, 20.54], [9.276, 6.046, 16.525], [4.433, 2.94, 22.838], [1.707, 9.938, 22.636], [9.356, 4.688, 24.646], [5.542, 1.188, 23.12], [1.576, 5.495, 16.707], [2.027, 10.074, 20.531], [1.664, 4.69, 24.6], [6.907, 4.398, 16.566], [9.681, 6.44, 22.836], [10.016, 1.252, 19.024], [7.971, 3.261, 15.645], [7.767, 6.344, 13.269], [0.328, 6.639, 17.05], [3.777, 1.614, 15.658], [8.152, 7.318, 18.738], [4.69, 1.469, 17.151], [0.573, 5.883, 14.268], [5.774, 4.774, 21.03], [7.114, 6.454, 17.077], [8.51, 2.171, 19.323], [5.378, 9.883, 19.067], [2.614, 2.924, 15.97], [6.114, 1.011, 13.531], [9.631, 3.242, 16.311], [0.439, 8.358, 16.583], [4.697, 10.382, 14.788], [5.424, 7.6, 13.728], [0.391, 6.783, 18.874], [2.742, 10.803, 18.67], [3.215, 8.65, 17.185], [2.292, 0.391, 15.64], [9.411, 5.133, 12.635], [7.252, 1.683, 15.458], [0.886, 3.89, 15.247], [5.774, 3.064, 19.118]]}, "notes_on_the_results": {"known_limit": "Where our DFT code holds a lanthanide's 4f shell in the core, it uses pslibrary's PAW files with an added f projector. That projector was set by agreement with VASP, so a repeat in VASP isn't wholly independent. "}, "run_times": ["melt and quench of 2 cells with the learned potential PET-MAD, 64 runs (170 atoms): 2,460 to 6,256 s each on 4 vCPUs (AMD EPYC, Intel Xeon).", "r²SCAN relaxation in our DFT code, 127 runs (170 atoms): 142 to 1,276 s each on 16 vCPUs (AMD EPYC, Intel Xeon).", "HSE06 single point in our DFT code, 4 runs (170 atoms): 620 to 1,234 s each on 16 vCPUs (AMD EPYC, Intel Xeon)."]}